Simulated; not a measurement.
{"material": "amorphous W₄₅Al₂₅Hf₁₅Si₁₅", "family": "amorphous metals", "design": {"base": "W", "second": "Al", "second_percent": 25, "third": "Si", "third_percent": 15, "fourth": "Hf", "fourth_percent": 15}, "nominal_atomic_percent": {"Al": 25.0, "Hf": 15.0, "Si": 15.0, "W": 45.0}, "method": "The learned potential PET-MAD-S 1.6 cooled 6 melts of about 100 atoms (starting temperature 3100 to 3400 K) at 34 to 37 K/ps, with its pressure corrected to DFT's, to 45% of their starting temperature, and then to 300 K in a few ps. r²SCAN then relaxed each glass's atoms and volume at 0 K. So fast a quench leaves more disorder than a real glass has, and the composition may really crystallise or unmix. VASP then calculated the cells in r²SCAN at one k-point, without spin. A cell counts as relaxed if no force is over 0.15 eV/Å. For the moduli, our DFT code relaxed the atoms of each cell further, to a tolerance of 0.01 eV/Å, in r²SCAN at one k-point, at VASP's volume and with spin treated as in VASP. In the cells that gave moduli, no atom moved by more than 0.09 Å. Our DFT code then relaxed the atoms again under each of six strains, at ±1%. A cell gives no moduli if an atom then moves by over 0.15 Å. The cells that stay elastic may be stiffer than the others. A standard error from two or three cells can be far too small. One k-point is coarse for a metal, so a finer mesh could move the moduli either way. The moduli are Voigt's averages, an upper bound. Neighbours are counted within the mean of their solid-angle shells, and their means are over the atoms. The mean bond length averages each kind of bond's median. In the list of neighbours alone, the pairs of Hf with any metal are instead counted up to the first minimum in each pair's radial distribution function, pooled over our metallic glasses: 3.82 Å for Al–Hf, 4.02 Å for Hf–Hf and 3.96 Å for Hf–W. Those minima are broad, and cutoffs that were 0.1 Å shorter would lower the count around Hf by 2%. The longest of those pairs needn't touch. The solid-angle shells leave out a large atom's furthest neighbours, so the mean coordination number is under this list's average of 12.6, and the mean bond length is shorter than it would be over this list's pairs. Counts up to those minima weren't in the check against measurements. The formation energy is from the elements' crystals and molecules, whose runs had their own cutoff and k-meshes, with no correction.", "check_against_measurements": {"summary": "Against measurements on amorphous metals, this method's mean error, and its root-mean-square error in a change, were: density 3% high and 9% (31 cases); Young's modulus 9% low and 17% (58 cases, and 2 with no value). Over amorphous materials of all sorts, they were 1% high and 2% for 50 bond lengths, and 1% high and 13% for 53 coordination numbers. No formation energy or thermal conductivity was compared. Magnetisations were compared almost only for alloys rich in Fe, Co and Ni. The spins start parallel, so a dilute alloy can keep a moment here and really be no ferromagnet, as Co₄₅Y₅₅ did, with 0.12 T. Moduli for which DFT relaxed the atoms under strain, as here, weren't compared with measurements. In those that were, a learned potential proposed how the atoms shift, which relaxes them less fully, and so gives stiffer values. So this record's method is probably further below measured moduli, on average, than that comparison shows.", "properties": {"density": {"bar": "missed, with an error in a change of 9%, against a bar of 5.5% and 80% for predicting no change", "least_change_taken_as_resolved": "10%"}, "Young's modulus": {"bar": "unchecked", "least_change_taken_as_resolved": "22%"}}}, "density_g_per_cm3": {"mean": 12.233, "standard_error": 0.017, "cells": 6}, "youngs_modulus_gpa": {"mean": 155.882, "standard_error": 4.932, "cells": 3}, "mean_coordination": {"mean": 12.173, "standard_error": 0.057, "cells": 6}, "mean_bond_length_angstrom": {"mean": 2.848, "standard_error": 0.005, "cells": 6}, "formation_energy_ev_per_atom": {"mean": -0.005, "standard_error": 0.007, "cells": 6}, "reuss_lower_bound_on_youngs_modulus_gpa": 140.211, "neighbours": {"Al": {"Al": {"number": 2.587, "median_distance_angstrom": 2.788}, "Hf": {"number": 2.36, "median_distance_angstrom": 2.979}, "Si": {"number": 1.16, "median_distance_angstrom": 2.731}, "W": {"number": 5.753, "median_distance_angstrom": 2.783}}, "Hf": {"Al": {"number": 3.933, "median_distance_angstrom": 2.979}, "Hf": {"number": 2.111, "median_distance_angstrom": 3.34}, "Si": {"number": 2.267, "median_distance_angstrom": 2.776}, "W": {"number": 6.989, "median_distance_angstrom": 3.132}}, "Si": {"Al": {"number": 1.933, "median_distance_angstrom": 2.731}, "Hf": {"number": 2.267, "median_distance_angstrom": 2.776}, "Si": {"number": 0.778, "median_distance_angstrom": 2.795}, "W": {"number": 5.4, "median_distance_angstrom": 2.614}}, "W": {"Al": {"number": 3.196, "median_distance_angstrom": 2.783}, "Hf": {"number": 2.33, "median_distance_angstrom": 3.132}, "Si": {"number": 1.8, "median_distance_angstrom": 2.614}, "W": {"number": 5.541, "median_distance_angstrom": 2.881}}}, "notes_on_the_results": {"remarks": ["Cell 1 gave no elastic constants. An atom moved by over 0.15 Å under a strain of 1%, which doesn't count as elastic.", "Cell 4 gave no elastic constants. An atom moved by over 0.15 Å under a strain of 1%, which doesn't count as elastic.", "Cell 5 gave no elastic constants. An atom moved by over 0.15 Å under a strain of 1%, which doesn't count as elastic.", "For Al–Si and Si–Si, over half of the pairs counted lie more than 0.4 Å beyond the sum of their covalent radii, so the figures may take in near contacts as well as bonds."]}, "run_times": ["tight r²SCAN relaxation in our DFT code, 6 runs (98 to 102 atoms): 26 to 84 s each on 16 vCPUs (AMD EPYC, Intel Xeon).", "r²SCAN relaxations in our DFT code at a strain of each sign, 26 runs (98 to 102 atoms): 45 to 336 s each on 16 vCPUs (AMD EPYC, Intel Xeon)."]}